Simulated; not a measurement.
{"formula": "UHICl", "space_group": "R3m", "property": "refractive index and optical absorption", "method": {"name": "r²SCAN+rVV10 by independent particles, moved to HSE06's gap, without excitons, local fields, phonons or spin–orbit coupling", "program": "dft", "known_error": "We have no test on magnets, and in our tests on 54 other crystals with direct gaps over 1.2 eV, it missed the refractive index measured below the gap by 3% on average."}, "notes": ["Spin–orbit coupling, which is left out, splits a partly filled f shell, and may change the gap and this spectrum markedly.", "The onsets share the error of HSE06's gap. We have no test on such magnets, and in our tests on four magnetic dioxides of actinides HSE06 missed the measured gap by 0.3 eV on average.", "The remaining notes are on the crystal's structure and ground state.", "A partly filled 5f shell has several states in r²SCAN, and a calculation can end in one that is up to 0.1 eV per atom above the lowest, with another gap and another ranking of the magnetic orders.", "The ground state's moments on uranium are the spins alone, without the orbital moments that spin–orbit coupling brings. The real moments on uranium, and their order, may be quite different, or they may vanish.", "r²SCAN puts the filled 5f levels of uranium too high and the empty ones too low, so the real gap may be much wider than r²SCAN's, as it was by 1.5 to 2 eV in our tests of three dioxides.", "With spin–orbit coupling a gap in r²SCAN+rVV10 is usually too narrow, so it needn't be nearer the real one than the gap without.", "r²SCAN+rVV10 can choose the wrong magnetic order, or give one to a crystal that really has none."], "caution": "Some of these results are doubtful; see the notes after them.", "structure": {"cell": {"a": 4.012, "c": 21.362}, "sites": [["U", "3a", 0, 0, 0], ["H", "3a", 0, 0, 0.3361], ["I", "3a", 0, 0, 0.7702], ["Cl", "3a", 0, 0, 0.5856]], "relaxed_in": "r²SCAN+rVV10", "starting_structure": "a calculated one from the Alexandria database"}, "values": {"refractive_index_at_long_wavelengths": 2.22, "electronic_permittivity": 4.92, "refractive_index_at_589_nm": 2.4, "refractive_index_at_589_nm_by_polarisation": {"across c": 2.49, "along c": 2.2}, "birefringence_at_long_wavelengths": 0.168, "birefringence_at_589_nm": 0.335, "abbe_number": null, "onset_of_direct_absorption_at_1_per_μm_eV": 2.32, "onset_above_band_gap_eV": 0.02, "onset_of_direct_absorption_at_10_per_μm_eV": 2.5, "direct_absorption_at_589_nm_per_μm": 0, "efficiency_of_an_ideal_solar_cell_0.5_μm_thick_by_direct_absorption_percent": 15.7}, "ground_state": {"method": "r²SCAN+rVV10", "program": "dft", "energy_above_hull_meV_per_atom": 15, "magnetic_order": "antiferromagnetic"}, "notes_on_the_results": {"notes": ["Every transition is moved up by 1.23 eV, which makes the least direct gap 2.31 eV, as in HSE06. That is also its band gap, to within 0.02 eV.", "The transition across r²SCAN+rVV10's least direct gap is weak: its Kane energy 2|p|²/m is 0.04 eV, as a mean over polarisations (0.07 across c and 0.00 along c). The first transition at that point whose mean Kane energy is 1 eV or more lies 2.45 eV higher.", "Some polarisation reaches 1 per μm at 2.31 eV, and at 2.48 eV all of them do, a spread of 0.17 eV. By axis, it is first reached at 2.31 eV across c and 2.48 eV along c.", "Up to 9 eV, the mean ε₂, smoothed by 0.1 eV, has peaks of 1.4 at 2.6 eV, 3.0 at 3.5 eV and 7.5 at 8.6 eV.", "The mean index doesn't rise from 656 nm to 486, where it is 2.34 and 2.33, so it has no Abbe number.", "Sunlight (AM1.5G) offers 8.9 mA/cm² above the band gap of 2.30 eV, of which a film 500 nm thick on a mirror, with no reflection at its front, absorbs 8.5. With only the radiative loss of a perfect absorber with that gap, a film's efficiency would be 15.7%. That is as uncertain as the absorption near the edge.", "The shift exceeds the gap that it corrects, so the strength of the absorption near the edge is uncertain. Where that absorption is strong, the index is uncertain too, even at long wavelengths. In a magnet one shift for all transitions is crude, and those within an ion's own shell, which colour many such crystals, are missing. Its magnetic order, with its orbitals, has less symmetry than the given structure, and so adds to any difference between polarisations. Domains, or warmth, would average that part out. Local fields would lower the index and the absorption most for light polarised perpendicular to its layers. In our tests on four layered semiconductors, that index less the one within the layers was 0.2 to 0.6 too high, so a large birefringence may be half the real one, and a small one many times too small or of the wrong sign. With uranium, spin–orbit coupling could lower the edge by anything from almost nothing to about 1.2 eV, and no value from this spectrum is corrected for that. If p, d or f levels of uranium and I form a band edge, spin–orbit coupling mixes them, which can brighten a weak or forbidden transition, though not one that parity forbids, and can shrink the spread between polarisations. r²SCAN+rVV10 misplaces the f levels of uranium, so the transitions from or to them are unreliable.", "The order of its spins splits polarisations that the given structure makes alike, so the spread of the onsets is unsure, and the birefringence may owe something to that order."]}, "run_times": {"this_property": ["HSE06 single point with band energies, 2 runs (16 atoms, 3×3×3 k-mesh, bands at 7 k-points, spin-polarised): 22 to 80 min each on 16 vCPUs (Intel Xeon).", "PBEsol+U single point, 2 runs (16 atoms, 6 k-points, spin-polarised): 34 s to 6.0 min each on 4 vCPUs (Intel Xeon).", "PBEsol+U search for the lowest filling of the orbitals (16 atoms, 6 k-points, spin-polarised, light settings): 3.1 min on 4 vCPUs (Intel Xeon).", "r²SCAN+rVV10 single point with independent-particle optics, 2 runs (16 atoms, 128 k-points, spin-polarised): 5.3 min (1 k-point for the optics, 72 empty bands) and 36 min (121 empty bands, k·p interpolation between the k-points) on 16 vCPUs (Intel Xeon).", "Together these used 39 vCPU-hours."]}}